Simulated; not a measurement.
{"formula": "Na2YAcF8", "space_group": "I-4m2", "property": "electric field gradients and quadrupole couplings", "method": {"name": "r²SCAN", "program": "dft", "known_error": "In our tests on 74 crystals, 83 quadrupole couplings of various elements lay typically 10% from the measured ones, and within 25% four times in five, though small ones can be far off."}, "notes": ["The gradients are for atoms at rest. Vzz is the tensor's principal value of largest size. A coupling is the size of eQVzz/h, for the isotope's tabulated quadrupole moment Q (Stone, IAEA, INDC(NDS)-0833, 2021). A site's number counts its element's sites in the structure's order.", "We haven't compared a gradient at Ac with measurement, so the known error doesn't cover it.", "The values leave out spin–orbit coupling.", "The remaining notes are on the crystal's structure and ground state.", "The gap of a halide in r²SCAN is typically 25 to 35% too narrow, by our tests."], "structure": {"cell": {"a": 5.589, "c": 11.24}, "sites": [["Na", "2a", 0, 0, 0], ["Na", "2c", 0, 0.5, 0.25], ["Y", "2b", 0, 0, 0.5], ["Ac", "2d", 0, 0.5, 0.75], ["F", "16j", 0.2382, 0.2348, 0.6183]], "relaxed_in": "r²SCAN", "starting_structure": "a calculated one from the Alexandria database"}, "values": {"sites": {"Na1": {"Vzz_1e21_V_per_m2": 0.38, "asymmetry": 0.0, "Vzz_axis": "along c", "isotope": "23Na", "quadrupole_coupling_size_MHz": 0.953, "highest_NQR_line_MHz": 0.477}, "Na2": {"Vzz_1e21_V_per_m2": -0.37, "asymmetry": 0.0, "Vzz_axis": "along c", "isotope": "23Na", "quadrupole_coupling_size_MHz": 0.942, "highest_NQR_line_MHz": 0.471}, "Y": {"Vzz_1e21_V_per_m2": 0.134, "asymmetry": 0.0}, "Ac": {"Vzz_1e21_V_per_m2": -10.8, "asymmetry": 0.0}, "F": {"Vzz_1e21_V_per_m2": 2.14, "asymmetry": 0.26}}}, "ground_state": {"method": "r²SCAN", "program": "dft", "energy_above_hull_meV_per_atom": 52, "magnetic_order": "none"}, "run_times": {"this_property": ["r²SCAN single point with electric field gradients (12 atoms, 245 k-points): 20 s on 4 vCPUs (Intel Xeon)."]}}